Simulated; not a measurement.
{"formula": "Hf3ZrAu2", "space_group": "P4mm", "property": "relaxed structure and formation energy", "method": {"name": "r²SCAN", "program": "our DFT code", "known_error": "On alloys and other crystals with few anions or none in our tests, it missed measured formation enthalpies by 0.05 eV per atom and volumes by 1.5% on average. Its competing phases and elements may have used any of our builds. Put on one zero, their energies agreed within 0.13 meV per atom in nine of ten, but about one magnetic run in fifty ended in another state."}, "notes": ["A learned potential took the relaxation's first steps, and DFT finished it. No distortion of lower symmetry was looked for, except any that an order of spins or orbitals brings, so the crystal may be unstable against one.", "The values with spin–orbit coupling rest on a further run, with no atom moved. All the others leave it out. In our tests on six compounds, our DFT code and VASP differed by 0.01 eV per atom on average in the coupling's effect on the formation energy.", "The hull is built from a list of measured and predicted phases of these elements, in the same method. Most of those were relaxed by a learned potential and then loosely by DFT, which in a few left the potential's cell as it was.", "In our tests the cohesive energies of 22 transition metals missed by 0.4 eV per atom on average, and a compound carries its elements' errors in proportion.", "The states at the Fermi level are averaged over about 0.1 eV.", "A label such as Hf1 counts that element's sites, in the structure's order.", "The formation energy is relative to hcp Hf, ω-Zr (lower in r²SCAN than its usual form) and fcc Au.", "Our list of phases has no other structure of this formula, so none was compared."], "structure": {"cell": {"a": 3.244, "c": 11.699}, "sites": [["Hf", "1a", 0, 0, 0], ["Hf", "1a", 0, 0, 0.3208], ["Hf", "1b", 0.5, 0.5, 0.4958], ["Zr", "1b", 0.5, 0.5, 0.8207], ["Au", "1a", 0, 0, 0.6504], ["Au", "1b", 0.5, 0.5, 0.1587]], "relaxed_in": "r²SCAN", "before_relaxation": {"source": "a calculated one from the Open Quantum Materials Database", "space_group": "P4mm", "cell": {"a": 3.263, "c": 11.606}, "sites": [["Hf", "1a", 0, 0, 0], ["Hf", "1a", 0, 0, 0.322], ["Hf", "1b", 0.5, 0.5, 0.4965], ["Zr", "1b", 0.5, 0.5, 0.8224], ["Au", "1a", 0, 0, 0.6528], ["Au", "1b", 0.5, 0.5, 0.1589]]}}, "values": {"formation_energy_eV_per_atom": -0.461, "energy_above_hull_meV_per_atom": 1, "cohesive_energy_eV_per_atom": 5.73, "band_gap_eV": 0.0, "states_at_fermi_level_per_eV_per_atom": 0.33, "unenhanced_sommerfeld_coefficient_mJ_per_K2_per_mol_of_atoms": 0.78, "density_g_per_cm3": 13.77, "volume_Å3_per_atom": 20.52, "magnetic_order": "none", "formation_energy_with_spin_orbit_eV_per_atom": -0.479, "band_gap_with_spin_orbit_eV": 0.0, "states_at_fermi_level_with_spin_orbit_per_eV_per_atom": 0.33, "dimensions_of_bonding": 3, "is_polar": true, "nearest_neighbours_Å": {"Hf–Au": 2.92, "Zr–Au": 3.04}, "neighbours": {"Hf1": "4 Au at 2.95 Å, 4 Zr at 3.11 Å and 5 Hf (4 at 3.24 and 1 at 3.75 Å)", "Hf2": "4 Au at 2.98 Å and 9 Hf (4 at 3.07, 4 at 3.24 and 1 at 3.75 Å)", "Hf3": "4 Au at 2.92 Å and 8 Hf (4 at 3.07 and 4 at 3.24 Å) [cuboctahedron]", "Zr": "4 Au at 3.04 Å, 4 Hf at 3.11 Å and 4 Zr at 3.24 Å [cuboctahedron]", "Au1": "4 Hf at 2.92 Å, 4 Zr at 3.04 Å and 4 Au at 3.24 Å [cuboctahedron]", "Au2": "8 Hf (4 at 2.95 and 4 at 2.98 Å) and 4 Au at 3.24 Å [cuboctahedron]"}, "lowest_mixture_of_other_formulas": [{"formula": "Hf2Au", "space_group": "I4/mmm", "share_of_atoms": 0.5, "formation_energy_eV_per_atom": -0.461, "structure_is_from": "the Materials Project"}, {"formula": "HfZrAu", "space_group": "I4mm", "share_of_atoms": 0.5, "formation_energy_eV_per_atom": -0.462, "structure_is_from": "OQMD"}], "energy_above_that_mixture_meV_per_atom": 1}, "notes_on_the_results": {"notes": ["No lower state came from starting with parallel spins."]}, "run_times": {"relaxation_and_ground_state": ["The learned potential PET-MAD, first guess at the structure, which DFT may not use (6 atoms): 9 s on 4 vCPUs (AMD EPYC).", "Our DFT code, r²SCAN single point, 5 runs (6 atoms): from 12 s (256 k-points, light settings) to 33 s (726 k-points) on 4 vCPUs (AMD EPYC), summing to 97 s.", "Our DFT code, r²SCAN relaxation (6 atoms, 288 k-points, 6 steps): 27 s on 4 vCPUs (AMD EPYC).", "Our DFT code, r²SCAN single point with band energies (6 atoms, 392 k-points, bands at 164 k-points): 36 s on 4 vCPUs (AMD EPYC).", "Our DFT code, r²SCAN single point with density of states (6 atoms, 243 k-points, 1,944-point k-mesh for the density of states): 41 s on 4 vCPUs (AMD EPYC).", "Our DFT code, r²SCAN+SOC single point with density of states (6 atoms, 243 k-points, 1,944-point k-mesh for the density of states): 29 s on 16 vCPUs (AMD EPYC).", "Together these used 22 vCPU-minutes."]}}